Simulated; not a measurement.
{"formula": "ErSbO4", "space_group": "P2_1/c", "property": "effective masses", "method": {"name": "r²SCAN without spin–orbit coupling or phonons, as the bare bands' conductivity masses, averaged over each edge's carriers at 300 K", "program": "Our DFT code and BoltzTraP2 26.3.1"}, "notes": ["A carrier's mass is the harmonic mean over directions.", "The distance to the next band is the least at one k-point, among the states within 0.1 eV of the edge.", "Real 4f levels, which are left out, can lie within the gap, and then take the place of a band edge.", "Coordinates of k are in the reciprocal axes of the conventional cell.", "The remaining notes are on the crystal's structure and ground state.", "Er is calculated as trivalent, with its 4f electrons held in the core, so their moment and levels are left out. Its PAW file is pslibrary's, regenerated with an added f projector that was set by agreement with VASP.", "The gap in r²SCAN is usually too narrow, but the 4f levels that are left out, above all Pr's and Tb's, can really lie inside a wide gap, and make the real one narrower still.", "The ground state's values with spin–orbit coupling are our DFT code's without it, plus the changes that VASP finds in r²SCAN, since our DFT code can't add it with our PAW files that hold 4f electrons in the core."], "caution": "Some of these results are doubtful; see the notes after them.", "structure": {"cell": {"a": 7.54, "b": 5.294, "c": 7.436, "beta": 98.49}, "sites": [["Er", "4e", 0.1447, 0.225, 0.3879], ["Sb", "4e", 0.3365, 0.7309, 0.192], ["O", "4e", 0.1121, 0.523, 0.1746], ["O", "4e", 0.1779, 0.0123, 0.1179], ["O", "4e", 0.3295, 0.6159, 0.9378], ["O", "4e", 0.4316, 0.0951, 0.8088]], "relaxed_in": "r²SCAN", "starting_structure": "a calculated one from the Materials Project"}, "values": {"electron_mass_mₑ": 0.5, "electron_masses_by_direction_mₑ": {"along b": 0.45, "at 2° from the normal to the ab plane": 0.51, "at 2° from a": 0.57}, "electron_density_of_states_mass_mₑ": 0.49, "effective_density_of_conduction_states_at_300_K_per_cm3": 8.6e+18, "conduction_bottom_at": "Γ", "distance_to_the_next_conduction_band_eV": 1.63, "hole_mass_mₑ": 5.2, "hole_masses_by_direction_mₑ": {"along b": 4.3, "at 15° from [101]": 4.4, "at 16° from [10−1]": 8.0}, "hole_density_of_states_mass_mₑ": 6.8, "effective_density_of_valence_states_at_300_K_per_cm3": 4.5e+20, "valence_top_at": "near k = (0.27, 0, −0.52)", "distance_to_the_next_valence_band_eV": 0.0}, "ground_state": {"method": "r²SCAN", "program": "our DFT code", "energy_above_hull_meV_per_atom": 0, "magnetic_order_without_4f_moments": "none"}, "notes_on_the_results": {"on_the_method": {"known_error": "We have no test on bands as narrow as its holes', whose masses depend strongly on the functional, and whose real carriers often hop as small polarons."}}, "run_times": {"this_property": ["Our DFT code, r²SCAN single point with band energies, 6 runs (24 atoms, 32 k-points): from 9 s (bands at 22 k-points) to 41 s (bands at 288 k-points) on 16 vCPUs (Intel Xeon), summing to 2.2 min.", "Our DFT code, r²SCAN single point with band energies (24 atoms, 32 k-points, bands at 1 k-point): 20 s on 4 vCPUs (Intel Xeon).", "BoltzTraP2, band interpolation and Boltzmann transport (24 atoms, 8 bands, 564 irreducible k-points): 28 s on 4 vCPUs (AMD EPYC).", "Together these used 38 vCPU-minutes."]}}